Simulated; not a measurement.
{"formula": "Rb2NaLiS2", "space_group": "Ibam", "property": "electric field gradients and quadrupole couplings", "method": {"name": "r²SCAN+rVV10", "program": "dft", "known_error": "In our tests on 74 crystals, 83 quadrupole couplings of various elements lay typically 10% from the measured ones, and within 25% four times in five, though small ones can be far off."}, "notes": ["The gradients are for atoms at rest. Vzz is the tensor's principal value of largest size. A coupling is the size of eQVzz/h, for the isotope's tabulated quadrupole moment Q (Stone, IAEA, INDC(NDS)-0833, 2021).", "The remaining notes are on the crystal's structure and ground state.", "The gap in r²SCAN+rVV10 is typically 20 to 30% too narrow, by our tests."], "caution": "Some of these results are doubtful; see the notes after them.", "structure": {"cell": {"a": 6.465, "b": 14.574, "c": 6.41}, "sites": [["Rb", "8j", 0.2501, 0.3269, 0], ["Na", "4a", 0, 0, 0.25], ["Li", "4b", 0.5, 0, 0.25], ["S", "8j", 0.2288, 0.5952, 0]], "relaxed_in": "r²SCAN+rVV10", "starting_structure": "a calculated one from the Alexandria database"}, "values": {"sites": {"Rb": {"Vzz_1e21_V_per_m2": 2.09, "asymmetry": 0.6, "isotope": "87Rb", "quadrupole_coupling_size_MHz": 6.76, "highest_NQR_line_MHz": 3.58}, "Na": {"Vzz_1e21_V_per_m2": 0.77, "asymmetry": 0.8, "Vzz_axis": "along b", "isotope": "23Na", "quadrupole_coupling_size_MHz": 1.95, "highest_NQR_line_MHz": 1.07}, "Li": {"Vzz_1e21_V_per_m2": -0.051, "asymmetry": 0.86, "isotope": "7Li", "quadrupole_coupling_size_MHz": 0.049, "highest_NQR_line_MHz": 0.027}, "S": {"Vzz_1e21_V_per_m2": 0.93, "asymmetry": 0.39, "isotope": "33S", "quadrupole_coupling_size_MHz": 1.55, "highest_NQR_line_MHz": 0.796}}}, "ground_state": {"method": "r²SCAN+rVV10", "program": "dft", "energy_above_hull_meV_per_atom": 11, "magnetic_order": "none"}, "notes_on_the_results": {"notes": ["Where the asymmetry is near 1, Vzz's sign and axis say little."]}, "run_times": {"this_property": ["r²SCAN+rVV10 single point with electric field gradients (12 atoms, 128 k-points): 23 s on 4 vCPUs (Intel Xeon)."]}}